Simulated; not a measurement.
{"formula": "DyNi10Si2", "space_group": "P4/nmm", "property": "magnetic ground state among collinear orders", "method": {"name": "r²SCAN", "program": "our DFT code", "known_error": "On metals of V to Ni other than oxides and halides in our tests, it told rightly whether a magnet has a net moment or is an antiferromagnet in 82 of 96, made strong magnets' net moments 14% too large on average, and gave moments to 13 of 22 that have no magnetic order. Its competing phases and elements may have used any of our builds. Put on one zero, their energies agreed within 0.13 meV per atom in nine of ten, but about one magnetic run in fifty ended in another state."}, "notes": ["The moments are spins alone, and a site's is that within a sphere whose radius is about 0.4 of its atom's shortest bond.", "A label such as Ni2 counts that element's sites, in the structure's order.", "Dy is calculated as trivalent, with its 4f electrons held in the core, so their moment and levels are left out. Its PAW file is pslibrary's, regenerated with an added f projector that was set by agreement with VASP.", "Plain r²SCAN's moments in the antiferromagnetic metals that we tested were about right where the measured ones are large, but 1 to 2 μB too high where those are about 2 μB or less. Plain r²SCAN also gives moments, small or large, to many metals that have no magnetic order."], "caution": "Some of these results are doubtful; see the notes after them.", "values": {"magnetic_order_without_4f_moments": "antiferromagnetic", "kind_of_order_is_decided_in_this_method": false, "net_moment_without_4f_moments_μB_per_formula_unit": 0.0, "site_moments_without_4f_moments_μB": {"Ni2": [0.13, -0.13], "Ni3": [0.29, -0.29]}, "list_of_orders": [{"order": "parallel spins", "energy_meV_per_magnetic_atom": 0}, {"order": "the ground state's order (spins opposed in none of the Ni3–Ni3 pairs at 2.95 Å and all at 4.04 Å)", "energy_meV_per_magnetic_atom": 0.6}, {"order": "spins opposed in all of the Ni3–Ni3 pairs at 2.95 Å and none at 4.04 Å (0.2 μB on Ni)", "energy_meV_per_magnetic_atom": 1.3}, {"order": "no moments", "energy_meV_per_magnetic_atom": 2.0}]}, "structure": {"origin_choice": 2, "cell": {"a": 8.097, "c": 4.626}, "sites": [["Dy", "2c", 0.25, 0.25, 0.2188], ["Ni", "4d", 0, 0, 0], ["Ni", "8i", 0.25, 0.0249, 0.7279], ["Ni", "8i", 0.25, 0.6037, 0.2376], ["Si", "4e", 0, 0, 0.5]], "relaxed_in": "r²SCAN", "starting_structure": "a measured one from the Crystallography Open Database"}, "ground_state": {"method": "r²SCAN", "program": "our DFT code", "energy_above_hull_meV_per_atom": 13}, "notes_on_the_results": {"notes": ["By their coarse meshes of k-points, the list's energies can be several meV off.", "The magnetic order is undecided, since the lowest states are too close to rank with confidence. One of them has a net moment of 1.0 μB per formula unit, and the values are for another. Spins are parallel out to 2.95 Å, and opposed in all of the Ni3–Ni3 pairs at 4.05 Å and in none at 4.63 Å. The spins form (100) layers 1.2 to 1.7 Å apart, three up and three down. DFT often gives a metal weak moments, outside its 4f shells, that the real one lacks, so this one's may not be real. In the real crystal, ordered 4f spins can induce such weak moments, and set their order.", "This is the lowest state found from 38 collinear starts. The list's distances and energies, per magnetic atom, are from rougher runs with fewer k-points, on the structure relaxed from parallel spins. With the two compared states relaxed and with the full k-points, this state lies 0.4 meV per magnetic atom below parallel spins. The atoms that count as magnetic here are 2/5 of the Ni."]}}